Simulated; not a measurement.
{"material": "amorphous Si₀.₇Hf₀.₃O₁.₇₁N₀.₁₉ on GaN", "family": "amorphous insulators on GaN and silicon carbide", "design": {"channel": "GaN", "host": "Si", "guest": "Hf", "share": 0.3, "nitrogen": 0.1}, "what": "one periodic stack of amorphous Si₀.₇Hf₀.₃O₁.₇₁N₀.₁₉ and GaN(0001), with two interfaces", "formula": "Ga120Hf12H18N128O77Si28", "method": "Quenched from the melt with the learned potential PET-MAD, and partly relaxed in r²SCAN with the channel's inner planes held. The barriers use this stack's line-up, HSE06 edges for the channel, and dielectric-dependent PBE0 edges for the vibrating glass. The channel is two mirrored halves, whose backs are capped with hydrogen and face each other across a gap.", "check_against_measurements": {"summary": "Barriers for holes were compared with 18 photoemission values from three groups, mostly of simple oxides on GaN. A change of insulator within one group's values was 0.63 eV off, against 1.03 eV for predicting no change, but among the metal oxides alone it was hardly better than predicting no change. Barriers for electrons failed the same check (1.6 eV off, no better than no change), and oxynitrides, the interface's own dipole and the other properties are unchecked.", "properties": {"barrier for holes": {"bar": "missed, with an error in a change of 0.63 eV, where 0.5 was allowed and predicting no change gives 1.03", "least_change_taken_as_resolved": "0.65 eV"}}, "failed": {"barrier for electrons": "an error in a change of 1.63 eV, against a bar of 0.50 and 1.60 for predicting no change"}}, "known_limit": "Against 12 measured cases on GaN and SiC, ten of this method's conduction edges were within about 0.8 eV, as often high as low. MgO's was about 3 eV too low, and that of an oxide of Al and Ti 1.5 eV too high. So a change in the barrier for electrons between insulators was no better than predicting none.", "caveats": ["By our own rule, a cell is partly crystallised if its cations' strongest Bragg peak is over half a perfect crystal's. Glassy ones have 0.15 to 0.4 of it, and some lie between.", "The hybrid's gaps of these glasses can miss those of real films by about 2 eV either way. Silica's is 9.9 eV against a measured 8.9 (Afanas'ev and Stesmans, 2000), and MgO's barriers on GaN are 2.3 eV for holes and 0.1 for electrons, against a measured 1.2 and 2.8 (Supardan and colleagues, 2019)."], "against_photoemission": "This very pair wasn't compared. In the check's SiO₂ on GaN, the barrier for holes is within 0.1 eV of the median of 2 series of measurements (whose values span 1.2 eV). Nitrogen moves the valence edge, and this design may miss by another amount.", "quench_ps": 13.8, "partly_crystallised": false, "strongest_bragg_peak_of_the_cations": 0.244, "barriers_ev": {"electrons": 2.736, "holes": 1.701}, "r2scan_gap_at_one_k_point_ev": 1.776, "largest_force_left_ev_angstrom": 0.425, "structure_from_learned_potential": {"lattice_angstrom": [[9.567, 5.524, 0.0], [-9.567, 5.524, 0.0], [0.0, 0.0, 47.015]], "sites_fractional": [["Ga", 0.9972, 0.4965, 0.5972], ["Ga", 0.1703, 0.8343, 0.591], ["Ga", 0.003, 0.9967, 0.5982], ["Ga", 0.1679, 0.3296, 0.5958], ["Ga", 0.3394, 0.6685, 0.5972], ["Ga", 0.3392, 0.1723, 0.5964], ["Ga", 0.5017, 0.5034, 0.5975], ["Ga", 0.6723, 0.8334, 0.5961], ["Ga", 0.5243, 0.0084, 0.5969], ["Ga", 0.6641, 0.3373, 0.5998], ["Ga", 0.8343, 0.6647, 0.5967], ["Ga", 0.8219, 0.16, 0.5969], ["N", 0.1692, 0.6658, 0.584], ["N", 0.344, 0.0018, 0.5865], ["N", 0.1673, 0.1621, 0.5832], ["N", 0.3308, 0.4999, 0.5824], ["N", 0.5057, 0.8364, 0.5831], ["N", 0.5021, 0.3381, 0.5826], ["N", 0.6696, 0.6653, 0.5826], ["N", 0.8393, 0.0021, 0.5836], ["N", 0.6689, 0.1783, 0.5812], ["N", 0.8329, 0.4983, 0.5836], ["N", 0.003, 0.8321, 0.5822], ["N", 0.9968, 0.3268, 0.5848], ["Ga", 0.167, 0.6647, 0.5413], ["Ga", 0.3366, 0.0022, 0.5415], ["Ga", 0.1663, 0.1658, 0.5417], ["Ga", 0.3336, 0.4998, 0.5415], ["Ga", 0.5009, 0.8337, 0.5415], ["Ga", 0.5018, 0.3352, 0.5418], ["Ga", 0.6665, 0.6656, 0.5415], ["Ga", 0.8344, 0.0005, 0.5419], ["Ga", 0.6673, 0.1694, 0.5408], ["Ga", 0.8321, 0.4988, 0.5422], ["Ga", 0.9985, 0.833, 0.5408], ["Ga", 0.9992, 0.3319, 0.5422], ["N", 0.0, 0.5, 0.5279], ["N", 0.1667, 0.8333, 0.5279], ["N", 0.0, 0.0, 0.5279], ["N", 0.1667, 0.3333, 0.5279], ["N", 0.3333, 0.6667, 0.5279], ["N", 0.3333, 0.1667, 0.5279], ["N", 0.5, 0.5, 0.5279], ["N", 0.6667, 0.8333, 0.5279], ["N", 0.5, 0.0, 0.5279], ["N", 0.6667, 0.3333, 0.5279], ["N", 0.8333, 0.6667, 0.5279], ["N", 0.8333, 0.1667, 0.5279], ["Ga", 0.0, 0.5, 0.4863], ["Ga", 0.1667, 0.8333, 0.4863], ["Ga", 0.0, 0.0, 0.4863], ["Ga", 0.1667, 0.3333, 0.4863], ["Ga", 0.3333, 0.6667, 0.4863], ["Ga", 0.3333, 0.1667, 0.4863], ["Ga", 0.5, 0.5, 0.4863], ["Ga", 0.6667, 0.8333, 0.4863], ["Ga", 0.5, 0.0, 0.4863], ["Ga", 0.6667, 0.3333, 0.4863], ["Ga", 0.8333, 0.6667, 0.4863], ["Ga", 0.8333, 0.1667, 0.4863], ["N", 0.1667, 0.6667, 0.4727], ["N", 0.3333, 1.0, 0.4727], ["N", 0.1667, 0.1667, 0.4727], ["N", 0.3333, 0.5, 0.4727], ["N", 0.5, 0.8333, 0.4727], ["N", 0.5, 0.3333, 0.4727], ["N", 0.6667, 0.6667, 0.4727], ["N", 0.8333, 1.0, 0.4727], ["N", 0.6667, 0.1667, 0.4727], ["N", 0.8333, 0.5, 0.4727], ["N", 0.0, 0.8333, 0.4727], ["N", 1.0, 0.3333, 0.4727], ["Ga", 0.1667, 0.6667, 0.4311], ["Ga", 0.3333, 1.0, 0.4311], ["Ga", 0.1667, 0.1667, 0.4311], ["Ga", 0.3333, 0.5, 0.4311], ["Ga", 0.5, 0.8333, 0.4311], ["Ga", 0.5, 0.3333, 0.4311], ["Ga", 0.6667, 0.6667, 0.4311], ["Ga", 0.8333, 1.0, 0.4311], ["Ga", 0.6667, 0.1667, 0.4311], ["Ga", 0.8333, 0.5, 0.4311], ["Ga", 0.0, 0.8333, 0.4311], ["Ga", 1.0, 0.3333, 0.4311], ["N", 0.0, 0.5, 0.4174], ["N", 0.1667, 0.8333, 0.4174], ["N", 0.0, 0.0, 0.4174], ["N", 0.1667, 0.3333, 0.4174], ["N", 0.3333, 0.6667, 0.4174], ["N", 0.3333, 0.1667, 0.4174], ["N", 0.5, 0.5, 0.4174], ["N", 0.6667, 0.8333, 0.4174], ["N", 0.5, 0.0, 0.4174], ["N", 0.6667, 0.3333, 0.4174], ["N", 0.8333, 0.6667, 0.4174], ["N", 0.8333, 0.1667, 0.4174], ["Ga", 0.0, 0.5, 0.3758], ["Ga", 0.1667, 0.8333, 0.3758], ["Ga", 0.0, 0.0, 0.3758], ["Ga", 0.1667, 0.3333, 0.3758], ["Ga", 0.3333, 0.6667, 0.3758], ["Ga", 0.3333, 0.1667, 0.3758], ["Ga", 0.5, 0.5, 0.3758], ["Ga", 0.6667, 0.8333, 0.3758], ["Ga", 0.5, 0.0, 0.3758], ["Ga", 0.6667, 0.3333, 0.3758], ["Ga", 0.8333, 0.6667, 0.3758], ["Ga", 0.8333, 0.1667, 0.3758], ["N", 0.1667, 0.6667, 0.3622], ["N", 0.3333, 1.0, 0.3622], ["N", 0.1667, 0.1667, 0.3622], ["N", 0.3333, 0.5, 0.3622], ["N", 0.5, 0.8333, 0.3622], ["N", 0.5, 0.3333, 0.3622], ["N", 0.6667, 0.6667, 0.3622], ["N", 0.8333, 1.0, 0.3622], ["N", 0.6667, 0.1667, 0.3622], ["N", 0.8333, 0.5, 0.3622], ["N", 0.0, 0.8333, 0.3622], ["N", 1.0, 0.3333, 0.3622], ["H", 0.3333, 1.0, 0.3405], ["H", 0.1667, 0.1667, 0.3405], ["H", 0.3333, 0.5, 0.3405], ["H", 0.5, 0.8333, 0.3405], ["H", 0.6667, 0.6667, 0.3405], ["H", 0.6667, 0.1667, 0.3405], ["H", 0.8333, 0.5, 0.3405], ["H", 0.0, 0.8333, 0.3405], ["H", 1.0, 0.3333, 0.3405], ["Ga", 0.9962, 0.5003, 0.0027], ["Ga", 0.1626, 0.8259, 0.9979], ["Ga", 0.9989, 0.0023, 0.0006], ["Ga", 0.1626, 0.3344, 0.0012], ["Ga", 0.3274, 0.6636, 0.001], ["Ga", 0.3278, 0.1658, 0.002], ["Ga", 0.4937, 0.503, 0.0013], ["Ga", 0.664, 0.8346, 0.0017], ["Ga", 0.4983, 0.999, 0.9977], ["Ga", 0.6633, 0.3375, 0.0006], ["Ga", 0.8281, 0.6662, 0.0015], ["Ga", 0.8285, 0.1728, 0.9984], ["N", 0.163, 0.6672, 0.0149], ["N", 0.3284, 0.9982, 0.0111], ["N", 0.1649, 0.1667, 0.0145], ["N", 0.3291, 0.4994, 0.0155], ["N", 0.4944, 0.8337, 0.0136], ["N", 0.4938, 0.333, 0.0125], ["N", 0.6613, 0.6665, 0.0147], ["N", 0.8337, 0.0065, 0.0129], ["N", 0.6588, 0.1667, 0.0132], ["N", 0.8272, 0.5012, 0.0155], ["N", 0.0002, 0.8344, 0.0126], ["N", 0.9963, 0.3319, 0.0145], ["Ga", 0.1665, 0.667, 0.0557], ["Ga", 0.3328, 0.9987, 0.0544], ["Ga", 0.1663, 0.1669, 0.0559], ["Ga", 0.3328, 0.5002, 0.056], ["Ga", 0.4989, 0.8335, 0.055], ["Ga", 0.4999, 0.3337, 0.0553], ["Ga", 0.6662, 0.6667, 0.0558], ["Ga", 0.8338, 0.0018, 0.0549], ["Ga", 0.6657, 0.1662, 0.0547], ["Ga", 0.8326, 0.5002, 0.056], ["Ga", 0.0008, 0.8334, 0.0547], ["Ga", 0.9992, 0.3326, 0.0555], ["N", 0.0, 0.5, 0.0689], ["N", 0.1667, 0.8333, 0.0689], ["N", 0.0, 0.0, 0.0689], ["N", 0.1667, 0.3333, 0.0689], ["N", 0.3333, 0.6667, 0.0689], ["N", 0.3333, 0.1667, 0.0689], ["N", 0.5, 0.5, 0.0689], ["N", 0.6667, 0.8333, 0.0689], ["N", 0.5, 0.0, 0.0689], ["N", 0.6667, 0.3333, 0.0689], ["N", 0.8333, 0.6667, 0.0689], ["N", 0.8333, 0.1667, 0.0689], ["Ga", 0.0, 0.5, 0.1105], ["Ga", 0.1667, 0.8333, 0.1105], ["Ga", 0.0, 0.0, 0.1105], ["Ga", 0.1667, 0.3333, 0.1105], ["Ga", 0.3333, 0.6667, 0.1105], ["Ga", 0.3333, 0.1667, 0.1105], ["Ga", 0.5, 0.5, 0.1105], ["Ga", 0.6667, 0.8333, 0.1105], ["Ga", 0.5, 0.0, 0.1105], ["Ga", 0.6667, 0.3333, 0.1105], ["Ga", 0.8333, 0.6667, 0.1105], ["Ga", 0.8333, 0.1667, 0.1105], ["N", 0.1667, 0.6667, 0.1241], ["N", 0.3333, 1.0, 0.1241], ["N", 0.1667, 0.1667, 0.1241], ["N", 0.3333, 0.5, 0.1241], ["N", 0.5, 0.8333, 0.1241], ["N", 0.5, 0.3333, 0.1241], ["N", 0.6667, 0.6667, 0.1241], ["N", 0.8333, 1.0, 0.1241], ["N", 0.6667, 0.1667, 0.1241], ["N", 0.8333, 0.5, 0.1241], ["N", 0.0, 0.8333, 0.1241], ["N", 1.0, 0.3333, 0.1241], ["Ga", 0.1667, 0.6667, 0.1657], ["Ga", 0.3333, 1.0, 0.1657], ["Ga", 0.1667, 0.1667, 0.1657], ["Ga", 0.3333, 0.5, 0.1657], ["Ga", 0.5, 0.8333, 0.1657], ["Ga", 0.5, 0.3333, 0.1657], ["Ga", 0.6667, 0.6667, 0.1657], ["Ga", 0.8333, 1.0, 0.1657], ["Ga", 0.6667, 0.1667, 0.1657], ["Ga", 0.8333, 0.5, 0.1657], ["Ga", 0.0, 0.8333, 0.1657], ["Ga", 1.0, 0.3333, 0.1657], ["N", 0.0, 0.5, 0.1793], ["N", 0.1667, 0.8333, 0.1793], ["N", 0.0, 0.0, 0.1793], ["N", 0.1667, 0.3333, 0.1793], ["N", 0.3333, 0.6667, 0.1793], ["N", 0.3333, 0.1667, 0.1793], ["N", 0.5, 0.5, 0.1793], ["N", 0.6667, 0.8333, 0.1793], ["N", 0.5, 0.0, 0.1793], ["N", 0.6667, 0.3333, 0.1793], ["N", 0.8333, 0.6667, 0.1793], ["N", 0.8333, 0.1667, 0.1793], ["Ga", 0.0, 0.5, 0.221], ["Ga", 0.1667, 0.8333, 0.221], ["Ga", 0.0, 0.0, 0.221], ["Ga", 0.1667, 0.3333, 0.221], ["Ga", 0.3333, 0.6667, 0.221], ["Ga", 0.3333, 0.1667, 0.221], ["Ga", 0.5, 0.5, 0.221], ["Ga", 0.6667, 0.8333, 0.221], ["Ga", 0.5, 0.0, 0.221], ["Ga", 0.6667, 0.3333, 0.221], ["Ga", 0.8333, 0.6667, 0.221], ["Ga", 0.8333, 0.1667, 0.221], ["N", 0.1667, 0.6667, 0.2346], ["N", 0.3333, 1.0, 0.2346], ["N", 0.1667, 0.1667, 0.2346], ["N", 0.3333, 0.5, 0.2346], ["N", 0.5, 0.8333, 0.2346], ["N", 0.5, 0.3333, 0.2346], ["N", 0.6667, 0.6667, 0.2346], ["N", 0.8333, 1.0, 0.2346], ["N", 0.6667, 0.1667, 0.2346], ["N", 0.8333, 0.5, 0.2346], ["N", 0.0, 0.8333, 0.2346], ["N", 1.0, 0.3333, 0.2346], ["H", 0.3333, 1.0, 0.2563], ["H", 0.1667, 0.1667, 0.2563], ["H", 0.3333, 0.5, 0.2563], ["H", 0.5, 0.8333, 0.2563], ["H", 0.6667, 0.6667, 0.2563], ["H", 0.6667, 0.1667, 0.2563], ["H", 0.8333, 0.5, 0.2563], ["H", 0.0, 0.8333, 0.2563], ["H", 1.0, 0.3333, 0.2563], ["O", 0.0016, 0.4893, 0.6357], ["O", 0.6348, 0.148, 0.6776], ["O", 0.6981, 0.2171, 0.7939], ["O", 0.443, 0.1651, 0.8274], ["O", 0.1063, 0.1792, 0.9126], ["Hf", 0.9385, 0.5659, 0.6688], ["O", 0.2687, 0.2516, 0.7379], ["O", 0.8965, 0.2332, 0.6587], ["O", 0.1137, 0.9092, 0.905], ["O", 0.0444, 0.949, 0.8526], ["O", 0.8545, 0.4598, 0.7093], ["Hf", 0.4188, 0.6603, 0.8905], ["N", 0.049, 0.7786, 0.6748], ["O", 0.9125, 0.379, 0.8233], ["Hf", 0.9583, 0.8202, 0.932], ["O", 0.6192, 0.984, 0.7677], ["Si", 0.6995, 0.8292, 0.6668], ["Si", 0.9427, 0.0601, 0.781], ["Si", 0.6918, 0.857, 0.9312], ["O", 0.5293, 0.6369, 0.859], ["Hf", 0.5038, 0.2171, 0.6699], ["O", 0.9892, 0.4343, 0.7676], ["O", 0.2642, 0.2423, 0.8139], ["O", 0.6655, 0.8572, 0.9643], ["O", 0.3609, 0.3103, 0.6814], ["O", 0.8333, 0.3942, 0.9173], ["O", 0.9866, 0.103, 0.8172], ["O", 0.6796, 0.6307, 0.7879], ["Si", 0.5968, 0.7875, 0.8445], ["Si", 0.2194, 0.1007, 0.7507], ["O", 0.7311, 0.9794, 0.6775], ["O", 0.3672, 0.6873, 0.6355], ["Si", 0.0409, 0.2198, 0.8857], ["Si", 0.2163, 0.6918, 0.9415], ["O", 0.83, 0.6547, 0.9106], ["O", 0.042, 0.0264, 0.9614], ["Si", 0.4914, 0.9563, 0.9268], ["O", 0.4495, 0.9292, 0.8129], ["O", 0.2733, 0.5579, 0.7336], ["Hf", 0.4076, 0.1936, 0.9116], ["O", 0.1837, 0.3159, 0.6362], ["O", 0.644, 0.3302, 0.6381], ["N", 0.4661, 0.4979, 0.6365], ["Si", 0.1512, 0.1768, 0.9458], ["Si", 0.7312, 0.1511, 0.7662], ["O", 0.8495, 0.9103, 0.922], ["O", 0.3778, 0.7547, 0.7693], ["O", 0.531, 0.8636, 0.8623], ["O", 0.4997, 0.5132, 0.7428], ["O", 0.8215, 0.8993, 0.7795], ["Si", 0.8235, 0.3628, 0.9511], ["Si", 0.3379, 0.3389, 0.6482], ["Hf", 0.6589, 0.5506, 0.9324], ["Si", 0.7358, 0.1103, 0.6611], ["O", 0.6262, 0.946, 0.9172], ["Si", 0.5905, 0.4906, 0.7666], ["O", 0.4724, 0.5074, 0.9617], ["O", 0.1221, 0.6174, 0.8101], ["O", 0.6826, 0.3742, 0.9609], ["Hf", 0.4696, 0.0261, 0.8494], ["O", 0.0741, 0.0676, 0.7671], ["N", 0.0957, 0.5601, 0.6856], ["Hf", 0.0888, 0.3946, 0.666], ["O", 0.3579, 0.7942, 0.9199], ["O", 0.9109, 0.0756, 0.8717], ["Hf", 0.3296, 0.4192, 0.716], ["N", 0.2487, 0.8807, 0.8587], ["O", 0.598, 0.6955, 0.9187], ["O", 0.8136, 0.6846, 0.9632], ["Hf", 0.0511, 0.4823, 0.7259], ["Si", 0.7553, 0.2549, 0.826], ["Si", 0.3168, 0.4871, 0.9498], ["O", 0.4807, 0.9998, 0.9588], ["O", 0.9609, 0.4909, 0.9652], ["Si", 0.7079, 0.3633, 0.7266], ["O", 0.1081, 0.5881, 0.9181], ["Si", 0.1443, 0.2666, 0.8246], ["O", 0.9763, 0.5501, 0.8716], ["O", 0.3536, 0.2102, 0.6346], ["O", 0.1313, 0.3802, 0.8064], ["Si", 0.039, 0.4578, 0.7996], ["O", 0.1468, 0.6923, 0.7375], ["N", 0.6772, 0.1683, 0.8535], ["O", 0.0116, 0.9596, 0.6359], ["O", 0.6821, 0.0647, 0.6271], ["O", 0.8704, 0.6737, 0.6352], ["N", 0.1858, 0.3276, 0.9618], ["O", 0.6833, 0.8069, 0.6332], ["O", 0.5656, 0.7798, 0.8068], ["Si", 0.4977, 0.871, 0.7878], ["O", 0.5431, 0.3871, 0.9088], ["Si", 0.3062, 0.7187, 0.7381], ["O", 0.1465, 0.2796, 0.8584], ["Si", 0.4323, 0.6127, 0.6549], ["O", 0.3486, 0.0233, 0.6749], ["O", 0.8083, 0.216, 0.9613], ["Si", 0.9224, 0.9831, 0.8464], ["O", 0.5049, 0.3716, 0.7902], ["O", 0.1934, 0.9811, 0.7289], ["O", 0.3818, 0.8349, 0.7142], ["O", 0.0955, 0.3378, 0.7073], ["O", 0.7232, 0.2307, 0.7388], ["Hf", 0.1483, 0.6744, 0.8502], ["Si", 0.1738, 0.9641, 0.8732], ["O", 0.5491, 0.7073, 0.6787], ["Si", 0.7185, 0.7784, 0.8002], ["O", 0.2622, 0.6045, 0.8652], ["Si", 0.39, 0.2201, 0.8019], ["O", 0.5751, 0.3186, 0.7071], ["O", 0.3075, 0.5022, 0.6761], ["O", 0.4786, 0.062, 0.9044], ["O", 0.8267, 0.8076, 0.6773], ["O", 0.7053, 0.4566, 0.7532], ["O", 0.2908, 0.13, 0.878], ["O", 0.2994, 0.1708, 0.9475], ["N", 0.2879, 0.6173, 0.9625], ["O", 0.1576, 0.7856, 0.958], ["Hf", 0.2275, 0.8731, 0.6998], ["O", 0.3256, 0.1095, 0.7758], ["Si", 0.9474, 0.8205, 0.6553], ["Si", 0.9786, 0.4679, 0.8995], ["O", 0.0035, 0.3365, 0.894], ["O", 0.3259, 0.494, 0.9154], ["O", 0.8819, 0.1555, 0.77], ["N", 0.7699, 0.8447, 0.835]]}, "structure_after_r2scan": {"lattice_angstrom": [[9.567, 5.524, 0.0], [-9.567, 5.524, 0.0], [0.0, 0.0, 47.015]], "sites_fractional": [["Ga", 0.998, 0.4964, 0.5969], ["Ga", 0.1705, 0.8346, 0.591], ["Ga", 0.0031, 0.9976, 0.5981], ["Ga", 0.1724, 0.3305, 0.5953], ["Ga", 0.3401, 0.6674, 0.5968], ["Ga", 0.34, 0.1704, 0.5958], ["Ga", 0.5039, 0.5026, 0.5969], ["Ga", 0.6709, 0.8337, 0.5959], ["Ga", 0.5186, 0.0041, 0.5978], ["Ga", 0.666, 0.335, 0.5993], ["Ga", 0.8358, 0.6652, 0.597], ["Ga", 0.839, 0.1705, 0.5994], ["N", 0.1693, 0.6658, 0.5842], ["N", 0.3434, 0.0013, 0.5852], ["N", 0.1683, 0.1616, 0.5829], ["N", 0.334, 0.5001, 0.582], ["N", 0.5041, 0.8337, 0.5826], ["N", 0.5036, 0.3364, 0.5822], ["N", 0.6717, 0.6663, 0.5826], ["N", 0.839, 0.0037, 0.5843], ["N", 0.6764, 0.1747, 0.5832], ["N", 0.8342, 0.4991, 0.5835], ["N", 0.0031, 0.8325, 0.5823], ["N", 0.0057, 0.3332, 0.5837], ["Ga", 0.1669, 0.6647, 0.5415], ["Ga", 0.3369, 0.0021, 0.5416], ["Ga", 0.1663, 0.1656, 0.5416], ["Ga", 0.3337, 0.4999, 0.5413], ["Ga", 0.5007, 0.8335, 0.5416], ["Ga", 0.5018, 0.335, 0.5416], ["Ga", 0.6669, 0.666, 0.5417], ["Ga", 0.8342, 0.0014, 0.5425], ["Ga", 0.6691, 0.1692, 0.5423], ["Ga", 0.8321, 0.4991, 0.5422], ["Ga", 0.9984, 0.8331, 0.541], ["Ga", 0.0001, 0.3324, 0.5421], ["N", 0.0, 0.5, 0.5279], ["N", 0.1667, 0.8333, 0.5279], ["N", 0.0, 0.0, 0.5279], ["N", 0.1667, 0.3333, 0.5279], ["N", 0.3333, 0.6667, 0.5279], ["N", 0.3333, 0.1667, 0.5279], ["N", 0.5, 0.5, 0.5279], ["N", 0.6667, 0.8333, 0.5279], ["N", 0.5, 0.0, 0.5279], ["N", 0.6667, 0.3333, 0.5279], ["N", 0.8333, 0.6667, 0.5279], ["N", 0.8333, 0.1667, 0.5279], ["Ga", 0.0, 0.5, 0.4863], ["Ga", 0.1667, 0.8333, 0.4863], ["Ga", 0.0, 0.0, 0.4863], ["Ga", 0.1667, 0.3333, 0.4863], ["Ga", 0.3333, 0.6667, 0.4863], ["Ga", 0.3333, 0.1667, 0.4863], ["Ga", 0.5, 0.5, 0.4863], ["Ga", 0.6667, 0.8333, 0.4863], ["Ga", 0.5, 0.0, 0.4863], ["Ga", 0.6667, 0.3333, 0.4863], ["Ga", 0.8333, 0.6667, 0.4863], ["Ga", 0.8333, 0.1667, 0.4863], ["N", 0.1667, 0.6667, 0.4727], ["N", 0.3333, 1.0, 0.4727], ["N", 0.1667, 0.1667, 0.4727], ["N", 0.3333, 0.5, 0.4727], ["N", 0.5, 0.8333, 0.4727], ["N", 0.5, 0.3333, 0.4727], ["N", 0.6667, 0.6667, 0.4727], ["N", 0.8333, 1.0, 0.4727], ["N", 0.6667, 0.1667, 0.4727], ["N", 0.8333, 0.5, 0.4727], ["N", 0.0, 0.8333, 0.4727], ["N", 1.0, 0.3333, 0.4727], ["Ga", 0.1667, 0.6667, 0.4311], ["Ga", 0.3333, 1.0, 0.4311], ["Ga", 0.1667, 0.1667, 0.4311], ["Ga", 0.3333, 0.5, 0.4311], ["Ga", 0.5, 0.8333, 0.4311], ["Ga", 0.5, 0.3333, 0.4311], ["Ga", 0.6667, 0.6667, 0.4311], ["Ga", 0.8333, 1.0, 0.4311], ["Ga", 0.6667, 0.1667, 0.4311], ["Ga", 0.8333, 0.5, 0.4311], ["Ga", 0.0, 0.8333, 0.4311], ["Ga", 1.0, 0.3333, 0.4311], ["N", 0.0, 0.5, 0.4174], ["N", 0.1667, 0.8333, 0.4174], ["N", 0.0, 0.0, 0.4174], ["N", 0.1667, 0.3333, 0.4174], ["N", 0.3333, 0.6667, 0.4174], ["N", 0.3333, 0.1667, 0.4174], ["N", 0.5, 0.5, 0.4174], ["N", 0.6667, 0.8333, 0.4174], ["N", 0.5, 0.0, 0.4174], ["N", 0.6667, 0.3333, 0.4174], ["N", 0.8333, 0.6667, 0.4174], ["N", 0.8333, 0.1667, 0.4174], ["Ga", 0.0, 0.5, 0.3758], ["Ga", 0.1667, 0.8333, 0.3758], ["Ga", 0.0, 0.0, 0.3758], ["Ga", 0.1667, 0.3333, 0.3758], ["Ga", 0.3333, 0.6667, 0.3758], ["Ga", 0.3333, 0.1667, 0.3758], ["Ga", 0.5, 0.5, 0.3758], ["Ga", 0.6667, 0.8333, 0.3758], ["Ga", 0.5, 0.0, 0.3758], ["Ga", 0.6667, 0.3333, 0.3758], ["Ga", 0.8333, 0.6667, 0.3758], ["Ga", 0.8333, 0.1667, 0.3758], ["N", 0.1667, 0.6667, 0.3622], ["N", 0.3333, 1.0, 0.3622], ["N", 0.1667, 0.1667, 0.3622], ["N", 0.3333, 0.5, 0.3622], ["N", 0.5, 0.8333, 0.3622], ["N", 0.5, 0.3333, 0.3622], ["N", 0.6667, 0.6667, 0.3622], ["N", 0.8333, 1.0, 0.3622], ["N", 0.6667, 0.1667, 0.3622], ["N", 0.8333, 0.5, 0.3622], ["N", 0.0, 0.8333, 0.3622], ["N", 1.0, 0.3333, 0.3622], ["H", 0.3333, 1.0, 0.3405], ["H", 0.1667, 0.1667, 0.3405], ["H", 0.3333, 0.5, 0.3405], ["H", 0.5, 0.8333, 0.3405], ["H", 0.6667, 0.6667, 0.3405], ["H", 0.6667, 0.1667, 0.3405], ["H", 0.8333, 0.5, 0.3405], ["H", 0.0, 0.8333, 0.3405], ["H", 1.0, 0.3333, 0.3405], ["Ga", 0.9965, 0.4989, 0.0024], ["Ga", 0.1636, 0.8256, 0.9978], ["Ga", 0.9997, 0.0022, 0.0002], ["Ga", 0.1638, 0.3335, 0.0008], ["Ga", 0.3279, 0.6627, 0.0008], ["Ga", 0.3289, 0.1652, 0.998], ["Ga", 0.4943, 0.5017, 0.0011], ["Ga", 0.6653, 0.8341, 0.0013], ["Ga", 0.499, 0.9972, 0.999], ["Ga", 0.6647, 0.3368, 0.0003], ["Ga", 0.8292, 0.6661, 0.0009], ["Ga", 0.829, 0.1707, 0.9986], ["N", 0.1633, 0.6664, 0.0146], ["N", 0.3289, 0.9982, 0.0109], ["N", 0.1673, 0.1661, 0.0138], ["N", 0.3298, 0.4985, 0.0153], ["N", 0.4962, 0.8317, 0.0138], ["N", 0.4944, 0.3313, 0.0119], ["N", 0.6627, 0.666, 0.0143], ["N", 0.8344, 0.0054, 0.013], ["N", 0.6604, 0.1667, 0.0134], ["N", 0.8285, 0.5011, 0.0151], ["N", 0.0009, 0.8343, 0.0122], ["N", 0.9973, 0.3311, 0.0143], ["Ga", 0.1665, 0.667, 0.0555], ["Ga", 0.3325, 0.9997, 0.054], ["Ga", 0.1673, 0.1669, 0.0552], ["Ga", 0.3327, 0.4999, 0.0559], ["Ga", 0.4992, 0.8331, 0.0551], ["Ga", 0.4991, 0.3327, 0.0547], ["Ga", 0.6662, 0.6665, 0.0555], ["Ga", 0.8341, 0.0018, 0.0548], ["Ga", 0.666, 0.1665, 0.0548], ["Ga", 0.8326, 0.5002, 0.0558], ["Ga", 0.0008, 0.8335, 0.0546], ["Ga", 0.9996, 0.3325, 0.0554], ["N", 0.0, 0.5, 0.0689], ["N", 0.1667, 0.8333, 0.0689], ["N", 0.0, 0.0, 0.0689], ["N", 0.1667, 0.3333, 0.0689], ["N", 0.3333, 0.6667, 0.0689], ["N", 0.3333, 0.1667, 0.0689], ["N", 0.5, 0.5, 0.0689], ["N", 0.6667, 0.8333, 0.0689], ["N", 0.5, 0.0, 0.0689], ["N", 0.6667, 0.3333, 0.0689], ["N", 0.8333, 0.6667, 0.0689], ["N", 0.8333, 0.1667, 0.0689], ["Ga", 0.0, 0.5, 0.1105], ["Ga", 0.1667, 0.8333, 0.1105], ["Ga", 0.0, 0.0, 0.1105], ["Ga", 0.1667, 0.3333, 0.1105], ["Ga", 0.3333, 0.6667, 0.1105], ["Ga", 0.3333, 0.1667, 0.1105], ["Ga", 0.5, 0.5, 0.1105], ["Ga", 0.6667, 0.8333, 0.1105], ["Ga", 0.5, 0.0, 0.1105], ["Ga", 0.6667, 0.3333, 0.1105], ["Ga", 0.8333, 0.6667, 0.1105], ["Ga", 0.8333, 0.1667, 0.1105], ["N", 0.1667, 0.6667, 0.1241], ["N", 0.3333, 1.0, 0.1241], ["N", 0.1667, 0.1667, 0.1241], ["N", 0.3333, 0.5, 0.1241], ["N", 0.5, 0.8333, 0.1241], ["N", 0.5, 0.3333, 0.1241], ["N", 0.6667, 0.6667, 0.1241], ["N", 0.8333, 1.0, 0.1241], ["N", 0.6667, 0.1667, 0.1241], ["N", 0.8333, 0.5, 0.1241], ["N", 0.0, 0.8333, 0.1241], ["N", 1.0, 0.3333, 0.1241], ["Ga", 0.1667, 0.6667, 0.1657], ["Ga", 0.3333, 1.0, 0.1657], ["Ga", 0.1667, 0.1667, 0.1657], ["Ga", 0.3333, 0.5, 0.1657], ["Ga", 0.5, 0.8333, 0.1657], ["Ga", 0.5, 0.3333, 0.1657], ["Ga", 0.6667, 0.6667, 0.1657], ["Ga", 0.8333, 1.0, 0.1657], ["Ga", 0.6667, 0.1667, 0.1657], ["Ga", 0.8333, 0.5, 0.1657], ["Ga", 0.0, 0.8333, 0.1657], ["Ga", 1.0, 0.3333, 0.1657], ["N", 0.0, 0.5, 0.1793], ["N", 0.1667, 0.8333, 0.1793], ["N", 0.0, 0.0, 0.1793], ["N", 0.1667, 0.3333, 0.1793], ["N", 0.3333, 0.6667, 0.1793], ["N", 0.3333, 0.1667, 0.1793], ["N", 0.5, 0.5, 0.1793], ["N", 0.6667, 0.8333, 0.1793], ["N", 0.5, 0.0, 0.1793], ["N", 0.6667, 0.3333, 0.1793], ["N", 0.8333, 0.6667, 0.1793], ["N", 0.8333, 0.1667, 0.1793], ["Ga", 0.0, 0.5, 0.221], ["Ga", 0.1667, 0.8333, 0.221], ["Ga", 0.0, 0.0, 0.221], ["Ga", 0.1667, 0.3333, 0.221], ["Ga", 0.3333, 0.6667, 0.221], ["Ga", 0.3333, 0.1667, 0.221], ["Ga", 0.5, 0.5, 0.221], ["Ga", 0.6667, 0.8333, 0.221], ["Ga", 0.5, 0.0, 0.221], ["Ga", 0.6667, 0.3333, 0.221], ["Ga", 0.8333, 0.6667, 0.221], ["Ga", 0.8333, 0.1667, 0.221], ["N", 0.1667, 0.6667, 0.2346], ["N", 0.3333, 1.0, 0.2346], ["N", 0.1667, 0.1667, 0.2346], ["N", 0.3333, 0.5, 0.2346], ["N", 0.5, 0.8333, 0.2346], ["N", 0.5, 0.3333, 0.2346], ["N", 0.6667, 0.6667, 0.2346], ["N", 0.8333, 1.0, 0.2346], ["N", 0.6667, 0.1667, 0.2346], ["N", 0.8333, 0.5, 0.2346], ["N", 0.0, 0.8333, 0.2346], ["N", 1.0, 0.3333, 0.2346], ["H", 0.3333, 1.0, 0.2563], ["H", 0.1667, 0.1667, 0.2563], ["H", 0.3333, 0.5, 0.2563], ["H", 0.5, 0.8333, 0.2563], ["H", 0.6667, 0.6667, 0.2563], ["H", 0.6667, 0.1667, 0.2563], ["H", 0.8333, 0.5, 0.2563], ["H", 0.0, 0.8333, 0.2563], ["H", 1.0, 0.3333, 0.2563], ["O", 0.9869, 0.477, 0.6357], ["O", 0.6803, 0.1883, 0.6779], ["O", 0.7088, 0.2102, 0.7927], ["O", 0.4555, 0.157, 0.8222], ["O", 0.1439, 0.1836, 0.9116], ["Hf", 0.9449, 0.5739, 0.669], ["O", 0.2726, 0.2615, 0.7338], ["O", 0.8652, 0.1896, 0.6393], ["O", 0.1243, 0.9108, 0.9041], ["O", 0.0555, 0.9423, 0.851], ["O", 0.857, 0.4658, 0.7089], ["Hf", 0.4346, 0.6708, 0.8907], ["N", 0.0566, 0.787, 0.6744], ["O", 0.9279, 0.3571, 0.822], ["Hf", 0.9631, 0.811, 0.9306], ["O", 0.6273, 0.978, 0.7655], ["Si", 0.6937, 0.825, 0.6666], ["Si", 0.9582, 0.0602, 0.7798], ["Si", 0.6968, 0.8465, 0.9307], ["O", 0.5453, 0.6429, 0.8596], ["Hf", 0.5173, 0.2182, 0.6696], ["O", 0.0, 0.4264, 0.7663], ["O", 0.2715, 0.2273, 0.8135], ["O", 0.6794, 0.8568, 0.9637], ["O", 0.3799, 0.3129, 0.6801], ["O", 0.8385, 0.3813, 0.9166], ["O", 0.0001, 0.1013, 0.8165], ["O", 0.7055, 0.6343, 0.7884], ["Si", 0.6086, 0.7885, 0.8433], ["Si", 0.233, 0.1114, 0.7471], ["O", 0.7221, 0.9765, 0.6762], ["O", 0.3528, 0.6708, 0.6356], ["Si", 0.0656, 0.2216, 0.8855], ["Si", 0.2154, 0.6891, 0.9411], ["O", 0.8356, 0.6436, 0.91], ["O", 0.0395, 0.0261, 0.9606], ["Si", 0.4908, 0.9483, 0.9278], ["O", 0.4465, 0.9113, 0.8088], ["O", 0.2719, 0.5354, 0.7295], ["Hf", 0.394, 0.1804, 0.9118], ["O", 0.1833, 0.3085, 0.6357], ["O", 0.6427, 0.3354, 0.6373], ["N", 0.4635, 0.4929, 0.6356], ["Si", 0.1576, 0.1759, 0.9467], ["Si", 0.7406, 0.1449, 0.7649], ["O", 0.8537, 0.9017, 0.9202], ["O", 0.3967, 0.7353, 0.7652], ["O", 0.5378, 0.8645, 0.8591], ["O", 0.5325, 0.5275, 0.7426], ["O", 0.8411, 0.8982, 0.7786], ["Si", 0.8262, 0.3552, 0.9506], ["Si", 0.3396, 0.3323, 0.6475], ["Hf", 0.6635, 0.5389, 0.9321], ["Si", 0.7144, 0.0955, 0.6571], ["O", 0.6119, 0.9171, 0.9156], ["Si", 0.6125, 0.4961, 0.7677], ["O", 0.4737, 0.505, 0.9614], ["O", 0.1323, 0.6044, 0.8094], ["O", 0.6873, 0.3709, 0.9602], ["Hf", 0.4725, 0.0162, 0.8445], ["O", 0.0917, 0.0754, 0.7653], ["N", 0.1032, 0.5637, 0.6839], ["Hf", 0.0832, 0.3914, 0.6633], ["O", 0.352, 0.7933, 0.9193], ["O", 0.9347, 0.0773, 0.872], ["Hf", 0.3763, 0.4354, 0.7145], ["N", 0.2564, 0.8685, 0.8575], ["O", 0.6066, 0.6844, 0.9189], ["O", 0.818, 0.6803, 0.9623], ["Hf", 0.0439, 0.4698, 0.7237], ["Si", 0.7664, 0.2423, 0.825], ["Si", 0.3205, 0.4887, 0.9492], ["O", 0.4858, 0.9813, 0.9604], ["O", 0.9632, 0.4839, 0.9647], ["Si", 0.7138, 0.3591, 0.7266], ["O", 0.1072, 0.5861, 0.9176], ["Si", 0.1586, 0.2628, 0.8235], ["O", 0.9821, 0.5291, 0.8701], ["O", 0.3528, 0.202, 0.6343], ["O", 0.1508, 0.3744, 0.8035], ["Si", 0.0518, 0.4461, 0.7981], ["O", 0.1559, 0.6825, 0.7369], ["N", 0.6802, 0.1561, 0.852], ["O", 0.0108, 0.9627, 0.6358], ["O", 0.5958, 0.0204, 0.6326], ["O", 0.8743, 0.6775, 0.6356], ["N", 0.1873, 0.3281, 0.961], ["O", 0.6757, 0.8021, 0.633], ["O", 0.5811, 0.7775, 0.8052], ["Si", 0.5056, 0.8577, 0.7846], ["O", 0.5343, 0.3716, 0.9101], ["Si", 0.3107, 0.6999, 0.7352], ["O", 0.1638, 0.2845, 0.8573], ["Si", 0.4249, 0.602, 0.6545], ["O", 0.3712, 0.021, 0.6749], ["O", 0.8089, 0.208, 0.9611], ["Si", 0.9377, 0.9833, 0.846], ["O", 0.5117, 0.3828, 0.7908], ["O", 0.2088, 0.99, 0.7257], ["O", 0.3859, 0.8167, 0.7114], ["O", 0.0273, 0.3083, 0.7004], ["O", 0.7359, 0.2294, 0.7378], ["Hf", 0.1552, 0.6603, 0.8495], ["Si", 0.1842, 0.9551, 0.8715], ["O", 0.5443, 0.6947, 0.6786], ["Si", 0.7376, 0.7813, 0.7999], ["O", 0.2767, 0.6027, 0.8653], ["Si", 0.4025, 0.2231, 0.7991], ["O", 0.5761, 0.3156, 0.7086], ["O", 0.2999, 0.4856, 0.6757], ["O", 0.4843, 0.0665, 0.9088], ["O", 0.8252, 0.8097, 0.677], ["O", 0.7161, 0.4471, 0.7548], ["O", 0.3068, 0.1203, 0.8745], ["O", 0.3039, 0.1651, 0.9523], ["N", 0.2895, 0.6175, 0.9621], ["O", 0.1533, 0.7813, 0.9575], ["Hf", 0.2391, 0.8699, 0.6985], ["O", 0.3493, 0.1297, 0.7704], ["Si", 0.95, 0.8256, 0.6556], ["Si", 0.9857, 0.4565, 0.8993], ["O", 0.0227, 0.3308, 0.8965], ["O", 0.333, 0.5019, 0.915], ["O", 0.8909, 0.1497, 0.7689], ["N", 0.7828, 0.8493, 0.8344]]}, "definitions": "The barrier for holes is the channel's valence edge less the insulator's, and that for electrons is the insulator's conduction edge less the channel's. By our own rule, the glass's valence edge passes over one filled level for every 20 anions, which in oxides usually puts it 0.2 to 0.7 eV under the highest, and with nitrogen can put it further. Its conduction edge passes over up to as many empty levels that are spread over fewer than ten atoms.", "run_times": ["r²SCAN and HSE06 on the channel's crystal (4 atoms): 11 s on 16 vCPUs (Intel Xeon).", "melt, quench and vibrations of the glass with PET-MAD, 6 runs (116 atoms): 943 to 2,788 s each on 4 vCPUs (AMD EPYC, Intel Xeon).", "r²SCAN relaxation of the glass in the DFT code, 6 runs (116 atoms): 164 to 532 s each on 16 vCPUs (AMD EPYC, Intel Xeon).", "levels of the glass in the DFT code, once with HSE06 and twice with dielectric-dependent PBE0, 6 runs (116 atoms): 365 to 622 s each on 16 vCPUs (AMD EPYC, Intel Xeon).", "melt and quench of the insulator on the channel with PET-MAD, 10 runs (293 atoms): 816 to 1,824 s each on 16 vCPUs (AMD EPYC, Intel Xeon).", "r²SCAN relaxation of the stack in the DFT code, 10 runs (383 atoms): 462 to 1,471 s each on 16 vCPUs (Intel Xeon)."]}